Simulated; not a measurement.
{"formula": "C4H7O2N", "space_group": "P2_1", "property": "band gap", "method": {"name": "HSE06, without phonons or spin–orbit coupling, but for the values that name the coupling", "program": "dft", "known_error": "In our tests on crystals of molecules or rare-gas atoms, HSE06's gap was 2 to 4.6 eV narrower than our G₀W₀'s and 3.8 narrower than one measured band gap, though 0.3 above one edge of absorption."}, "notes": ["Coordinates of k are in the reciprocal axes of the conventional cell."], "structure": {"cell": {"a": 5.675, "b": 7.005, "c": 6.438, "beta": 117.05}, "sites": [["C", "2a", 0.1578, 0.0244, 0.2355], ["C", "2a", 0.1152, 0.3807, 0.6701], ["C", "2a", 0.1412, 0.5415, 0.8432], ["C", "2a", 0.3301, 0.5, 0.096], ["H", "2a", 0.1514, 0.4191, 0.5231], ["H", "2a", 0.2025, 0.679, 0.8038], ["H", "2a", 0.2779, 0.1466, 0.3287], ["H", "2a", 0.2281, 0.736, 0.3577], ["H", "2a", 0.2133, 0.9759, 0.1028], ["H", "2a", 0.2168, 0.2484, 0.7511], ["H", "2a", 0.2959, 0.8992, 0.581], ["O", "2a", 0.2542, 0.527, 0.2497], ["O", "2a", 0.4428, 0.9426, 0.8638], ["N", "2a", 0.1776, 0.8669, 0.4029]], "relaxed_in": "r²SCAN+rVV10", "starting_structure": "a measured one from the Crystallography Open Database"}, "values": {"band_gap_eV": 6.52, "gap_type": "direct", "valence_top_at": "zone-boundary point k = (0.5, 0, −0.5)", "conduction_bottom_at": "zone-boundary point k = (0.5, 0, −0.5)", "least_direct_gap_eV": 6.52, "band_gap_with_spin_orbit_eV": 6.52}, "ground_state": {"method": "r²SCAN+rVV10", "program": "dft", "energy_above_hull_meV_per_atom": 192, "band_gap_eV": 5.22, "magnetic_order": "none"}, "notes_on_the_results": {"notes": ["Spin–orbit coupling doesn't change the gap in r²SCAN on this structure, and so is taken not to change HSE06's.", "The remaining notes are on the crystal's structure and ground state.", "Its volume ends 7% smaller and its cell's b ends 11% shorter than in the measured structure from which it began. The calculation leaves out thermal and zero-point expansion."]}, "run_times": {"this_property": ["HSE06 single point with band energies (28 atoms, 24 k-points, bands at 4 k-points): 14 s on 16 vCPUs (AMD EPYC).", "r²SCAN single point (28 atoms, 48 k-points): 9 s on 4 vCPUs (AMD EPYC).", "r²SCAN single point (28 atoms, 180 k-points): 10 s on 16 vCPUs (AMD EPYC).", "r²SCAN single point with band energies (28 atoms, 48 k-points, bands at 107 k-points): 14 s on 16 vCPUs (AMD EPYC).", "r²SCAN single point with band energies (28 atoms, 48 k-points, bands at 12 k-points): 10 s on 4 vCPUs (AMD EPYC).", "r²SCAN+SOC single point with band energies (28 atoms, 48 k-points, with a search for the band edges over many further k-points): 44 s on 16 vCPUs (AMD EPYC).", "Together these used 23 vCPU-minutes.", "Of these, the runs added for a study of the band edges with spin–orbit coupling (methods run: r²SCAN, r²SCAN+SOC) used 19 vCPU-minutes.", "A calculation may also rest on runs that weren't added for it."]}}